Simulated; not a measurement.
{"formula": "NbS2F2", "space_group": "P-1", "property": "electronic permittivity and Born charges", "method": {"name": "HSE06 perturbation theory, with the ions held, on the structure from r²SCAN+rVV10", "program": "dft", "known_error": "In our tests of HSE06 on 19 crystals without moments, the electronic permittivity was typically 2% from the measured one, and at worst 35% too low."}, "notes": ["The indices and the reflectance, at normal incidence, hold well below the gap and above the vibrations, and the polarisability is by Clausius and Mossotti's relation. A single permittivity is a mean over directions, and the single index and the reflectance follow from the mean electronic permittivity. The principal indices are listed lowest first, and the birefringence is their spread.", "Tensors have x along a and y in the plane of a and b, and a Born tensor is that of the atom at its site's listed position, with a row for each direction of the field. An element's sites are numbered in the structure's order.", "The structure's stability wasn't tested in HSE06.", "The remaining notes are on the crystal's structure and ground state.", "The gap in r²SCAN+rVV10 is typically 20 to 30% too narrow, by our tests."], "values": {"electronic_permittivity": 4.25, "refractive_index": 2.06, "principal_refractive_indices": [1.963, 2.095, 2.123], "birefringence": 0.16, "reflectance_below_the_gap": 0.12, "electronic_polarisability_Å3_per_formula_unit": 10.3, "electronic_permittivity_tensor": [[4.4, 0.05, -0.13], [0.05, 4.47, -0.05], [-0.13, -0.05, 3.89]], "born_charges_e": [{"site": "Nb", "mean": 3.21, "tensor": [[3.34, 0.03, -0.1], [0.02, 4.44, 0.03], [-0.02, -0.03, 1.84]]}, {"site": "S1", "mean": -0.23, "tensor": [[-0.51, 0.01, 0.37], [-0.03, -0.13, 0], [0.66, 0.01, -0.06]]}, {"site": "S2", "mean": -0.14, "tensor": [[0.16, -0.03, 0.1], [0.01, -0.1, 0.01], [-0.36, 0.01, -0.48]]}, {"site": "F1", "mean": -1.42, "tensor": [[-1.5, 0.88, -0.23], [1.4, -2.1, -0.14], [-0.21, -0.03, -0.67]]}, {"site": "F2", "mean": -1.42, "tensor": [[-1.49, -0.89, -0.14], [-1.4, -2.12, 0.11], [-0.07, 0.03, -0.63]]}]}, "structure": {"cell": {"a": 5.3, "b": 5.846, "c": 6.778, "alpha": 97.71, "beta": 109.86, "gamma": 116.85}, "sites": [["Nb", "2i", 0.1379, 0.2746, 0.5001], ["S", "2i", 0.2032, 0.9199, 0.3135], ["S", "2i", 0.2333, 0.1412, 0.8391], ["F", "2i", 0.2111, 0.6483, 0.6784], ["F", "2i", 0.3615, 0.4991, 0.3215]], "relaxed_in": "r²SCAN+rVV10", "starting_structure": "a guess, made by putting other elements into another crystal's structure, and relaxing or resizing it with learned potentials"}, "ground_state": {"method": "r²SCAN+rVV10", "program": "dft", "energy_above_hull_meV_per_atom": 14, "magnetic_order": "none"}, "notes_on_the_results": {"notes": ["Light that passes straight through the layers has indices of 2.092 and 2.118, which differ by 0.027."]}, "run_times": {"this_property": ["HSE06 single point (10 atoms, 36 k-points): 10 s on 16 vCPUs (Intel Xeon).", "HSE06 DFPT permittivity and Born charges with their ground state (10 atoms, 36 k-points, further k-points of its own for the field's response): 46 s on 16 vCPUs (AMD EPYC).", "Together these used 15 vCPU-minutes."]}}